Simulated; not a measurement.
{"formula": "Hf3Mn3Ge2Si", "space_group": "P-62m", "property": "electric field gradients and quadrupole couplings", "method": {"name": "r²SCAN", "program": "dft", "known_error": "In our tests on 74 crystals, none a known magnet or with a U, 83 quadrupole couplings lay typically 10% from the measured ones, but small ones can be far off, and in four salts with nearly degenerate d orbitals Fe's Mössbauer splittings were mostly 1.6 to 3 times too large."}, "notes": ["The gradients are for atoms at rest. Vzz is the tensor's principal value of largest size. A coupling is the size of eQVzz/h, for the isotope's tabulated quadrupole moment Q (Stone, IAEA, INDC(NDS)-0833, 2021).", "Spin–orbit coupling is left out, which can move the gradients at and beside Hf. In our tests it moved some heavy elements' by next to nothing, and Bi's in Bi₂Se₃ by over half.", "The gradients are those of the magnetic state, whose order, uneven filling of the orbitals or slight distortion can give a site a gradient or an asymmetry that the structure's symmetry forbids. Where it makes a site's atoms differ, the largest is given. An NQR line leaves out the hyperfine field of that order, which would split it.", "The remaining notes are on the crystal's structure and ground state.", "r²SCAN can give a metal moments that are too large, or that the real one lacks, and can choose the wrong order.", "r²SCAN's large moments on Mn made several metals' volumes over 5% too large in our tests."], "caution": "Some of these results are doubtful; see the notes after them.", "structure": {"cell": {"a": 6.687, "c": 3.762}, "sites": [["Hf", "3f", 0.41, 0, 0], ["Mn", "3g", 0.7613, 0, 0.5], ["Ge", "2d", "1/3", "2/3", 0.5], ["Si", "1a", 0, 0, 0]], "relaxed_in": "r²SCAN", "starting_structure": "a guess, made by putting other elements into another crystal's structure, and relaxing or resizing it with learned potentials"}, "values": {"sites": {"Hf": {"Vzz_1e21_V_per_m2": -6.12, "asymmetry": 0.05, "isotope": "177Hf", "quadrupole_coupling_size_MHz": 498, "highest_NQR_line_MHz": 107}, "Mn": {"Vzz_1e21_V_per_m2": 1.18, "asymmetry": 0.05, "Vzz_axis": "along c", "isotope": "55Mn", "quadrupole_coupling_size_MHz": 9.45, "highest_NQR_line_MHz": 2.83}, "Ge": {"Vzz_1e21_V_per_m2": -3.32, "asymmetry": 0.0, "isotope": "73Ge", "quadrupole_coupling_size_MHz": 15.7, "highest_NQR_line_MHz": 2.62}, "Si": {"Vzz_1e21_V_per_m2": -1.09, "asymmetry": 0.0}}}, "ground_state": {"method": "r²SCAN", "program": "dft", "energy_above_hull_meV_per_atom": 0, "magnetic_order": "ferromagnetic"}, "notes_on_the_results": {"notes": ["By Löwdin's projections, Mn's d orbitals hold 5.71 electrons, and dxy + dx²−y² − (dxz + dyz)/2 − dz² is +0.02, with z along the axis of Vzz. These counts move charge from anions to cations, so they compare only between sites with like neighbours, and to about 0.03 electron. A positive imbalance makes Vzz more positive, but uneven p orbitals, which aren't counted, often outweigh it.", "At Hf, Ge and Si, a coarser mesh of k-points may change the gradient by up to a quarter, or by 0.04 × 10²¹ V/m² where it is small."]}, "run_times": {"this_property": ["r²SCAN single point with electric field gradients, 2 runs (9 atoms, spin-polarised): 57 s (1,700 k-points) and 86 s (3,168 k-points) on 16 vCPUs (AMD EPYC).", "r²SCAN single point (9 atoms, 832 k-points, spin-polarised): 2.5 min on 4 vCPUs (AMD EPYC).", "Together these used 48 vCPU-minutes."]}}